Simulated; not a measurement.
{"formula": "PrMnSi2", "space_group": "Cmcm", "property": "magnetic moments under pressure", "method": {"name": "r²SCAN, from cells of slightly less and more volume with the shape and atoms relaxed, at 0 K", "program": "our DFT code", "known_error": "In our tests of r²SCAN on three strongly magnetic metals, the net moment's fall with pressure was within 12% of the measured one in two of them, but three times too small in YFe₂, and in 29 crystals whose d ln m/d ln V was 1 or more, another meta-GGA found no magnetic order in half, and typically differed by a factor of two in the rest; none of those tests used our PAW files with 4f in the core."}, "notes": ["The remaining notes are on the crystal's structure and ground state.", "Pr is calculated as trivalent, with its 4f electrons held in the core, so their moment and levels are left out. Its PAW file is pslibrary's, regenerated with an added f projector that was set by agreement with VASP.", "r²SCAN can give a metal moments that are too large, or that the real one lacks, and can choose the wrong order."], "caution": "The crystal's structure or ground state is in some doubt; see the notes after the results.", "structure": {"cell": {"a": 4.197, "b": 17.581, "c": 4.095}, "sites": [["Pr", "4c", 0, 0.1001, 0.25], ["Mn", "4c", 0, 0.7507, 0.25], ["Si", "4c", 0, 0.3271, 0.25], ["Si", "4c", 0, 0.4654, 0.25]], "relaxed_in": "r²SCAN", "starting_structure": "a calculated one from the Materials Project"}, "values": {"log_moment_slope_with_log_volume": 1.23, "hydrostatic_bulk_modulus_GPa": 82.1}, "ground_state": {"method": "r²SCAN", "program": "our DFT code", "energy_above_hull_meV_per_atom": 0, "magnetic_order_without_4f_moments": "antiferromagnetic"}, "notes_on_the_results": {"notes": ["With 2% less and more volume (steps of 0.02 in ln V), and the shape and atoms relaxed, in the same magnetic order, the pressure changes by +1.70 and −1.58 GPa, which is a bulk modulus of 82.1 GPa. Each 1% of volume changes a by 0.38%, b by 0.23% and c by 0.39%.", "The integral of the spin density's size, which is 0.97 μB per atom, changes by −2.56% when squeezed and by +2.34% when stretched, so d ln m/d ln V is 1.23.", "The remaining notes are on the crystal's structure and ground state.", "Learned potentials relaxed some other structures of this formula and put them higher, and DFT didn't calculate them, so one may still be lower.", "In its magnetic order, a distortion shifts atoms by up to 0.04 Å, which is averaged out in the structure that is given."]}, "run_times": {"this_property": ["Our DFT code, r²SCAN relaxation in a fixed cell, 9 runs (16 atoms, 294 k-points, spin-polarised): from 28 s (2 steps) to 65 s (3 steps) on 16 vCPUs (AMD EPYC), summing to 7.0 min."]}}